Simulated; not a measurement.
{"material": "RhPb on N-terminated diamond(001)", "family": "contacts to diamond", "design": {"semiconductor": "diamond", "face": "(001)", "contact": "RhPb", "termination": "N"}, "name": "RhPb on N-terminated diamond(001)", "semiconductor": "diamond", "semiconductor_face": "(001)", "contact": "RhPb", "contact_structure": "relaxed from COD 1537877", "contact_space_group": "P6/mmm", "spin": "none, so any magnetic order is left out", "terminating_element": "N", "segregated_element": null, "method": "Periodic cells of alternating semiconductor and contact, each with two interfaces and its own orientation of the contact, which takes the strain. The learned potential PET-MAD chose each cell's endings and arrangement. Our DFT code then relaxed all but the semiconductor's middle in r²SCAN (PAW, 480 eV). A barrier joins r²SCAN's Fermi level to the bulk's HSE06 band edges through the electrostatic potential in that middle, with spin–orbit coupling in the valence edge. It and the interface energy are means of the cell's two interfaces. The interface energy is against the bulk semiconductor and the strained contact, whose strain energy is the learned potential's, at the chemical potentials given, which are in the middle of any range that is left free, and against the pure element for any added atoms. That with no reservoir has each cell at the potentials that favour it least, of those that the two crystals allow. A relaxation has settled once its forces are under 0.12 eV/Å and the next step promises under 0.03 eV, or once they are under 0.35 eV/Å and two steps have gained under 0.03 eV.", "check_against_measurements": {"summary": "This method failed its comparison with measurements on such contacts. Against published hole barriers of 38 contacts on bare or terminated diamond, it was 0.62 eV off (root mean square), and 0.31 eV too high on average. The difference between two contacts or terminations was 0.66 eV off, which ties with the 0.67 eV of predicting none. Compounds and interface energies are unchecked. That comparison came before terminated faces were made to keep their order, and a rerun of most of those cases was no better. The calculated gap is 5.30 eV, against a measured 5.47 (as quoted by Baumann and Nemanich, Journal of Applied Physics 83, 2072, 1998). So these values are this method's, and aren't known to be a real contact's.", "properties": {}}, "notes": ["every interface is clean and at 0 K; the search lets the outer 3 to 4 Å of each crystal mix, which for a reactive metal can take up most or all of the contact, as that may be only 11 Å thick", "the search is short and can miss the lowest arrangement, and the barriers have no image lowering or band bending", "the k-mesh is shifted to leave out the zone's centre, so states at a band's very edge aren't sampled; a negative barrier means that the Fermi level lies in the band, and its size is rough", "VASP supplied the band edges' small steps from the k-mesh to the true extrema, and the spin–orbit shift", "each face has one terminating atom for each of its outer atoms, and the search favoured arrangements that keep that layer on it under the contact"], "caution": "Some of these results are doubtful; see the notes after them.", "electron_barrier_eV": 3.28, "hole_barrier_eV": 2.02, "hse06_band_gap_eV": 5.3, "interface_energy_J_per_m2": 3.98, "interface_energy_with_no_reservoir_J_per_m2": 4.02, "values_are": "means over the cells", "cells_without_a_result": 0, "barrier_standard_error_eV": 0.1, "barrier_standard_error_is": "from the 0.17 eV by which such a contact's cells usually scatter", "chemical_potentials_against_the_elements_eV": {"C": 0.0, "Rh": -0.15, "Pb": -0.15}, "cells": [{"contact_face": "(11-21)", "contact_strains_percent": [1.9, -4.9], "area_angstrom2": 50.7, "formula": "C160N16Pb16Rh16", "electron_barrier_eV": 3.27, "hole_barrier_eV": 2.03, "interface_energy_J_per_m2": 3.84, "k_mesh": [4, 4, 1], "largest_force_eV_per_angstrom": 0.16, "relaxation_settled": false, "thickest_mixed_layer_angstrom": 0.0, "contact_atoms": 32, "contact_atoms_over_3.6_angstrom_from_the_semiconductors": 20, "structure_from_the_learned_potential": {"lattice_angstrom": [[5.035, 5.035, 0.0], [-5.035, 5.035, 0.0], [-0.002, -3.315, 32.91]], "species": ["Pb", "Rh", "Pb", "Pb", "Pb", "Rh", "Rh", "Rh", "N", "N", "N", "N", "N", "N", "N", "N", "C", "C", "C", "C", "C", "C", "C", "C", "C", "C", "C", "C", "C", "C", "C", "C", "C", "C", "C", "C", "C", "C", "C", "C", "C", "C", "C", "C", "C", "C", "C", "C", "C", "C", "C", "C", "C", "C", "C", "C", "C", "C", "C", "C", "C", "C", "C", "C", "C", "C", "C", "C", "C", "C", "C", "C", "C", "C", "C", "C", "C", "C", "C", "C", "C", "C", "C", "C", "C", "C", "C", "C", "C", "C", "C", "C", "C", "C", "C", "C", "C", "C", "C", "C", "C", "C", "C", "C", "C", "C", "C", "C", "C", "C", "C", "C", "C", "C", "C", "C", "C", "C", "C", "C", "C", "C", "C", "C", "C", "C", "C", "C", "C", "C", "C", "C", "C", "C", "C", "C", "C", "C", "C", "C", "C", "C", "C", "C", "C", "C", "C", "C", "C", "C", "C", "C", "C", "C", "C", "C", "C", "C", "C", "C", "C", "C", "C", "C", "C", "C", "C", "C", "C", "C", "C", "C", "C", "C", "C", "C", "N", "N", "N", "N", "N", "N", "N", "N", "Rh", "Rh", "Rh", "Pb", "Pb", "Pb", "Rh", "Pb", "Rh", "Rh", "Pb", "Pb", "Rh", "Pb", "Rh", "Rh", "Pb", "Pb", "Rh", "Pb", "Rh", "Rh", "Pb", "Pb"], "cartesian_positions_angstrom": [[2.517, 3.689, -13.024], [-2.522, 3.215, -12.208], [-0.918, 1.229, -11.082], [0.913, 6.263, -11.084], [-2.521, 6.074, -10.733], [0.196, 8.816, -10.496], [-0.194, 3.781, -10.496], [2.517, 3.895, -10.388], [-1.197, 8.816, -8.91], [1.195, 3.784, -8.909], [-3.708, 3.78, -8.842], [-1.322, 3.782, -8.835], [1.207, 1.241, -8.81], [-1.204, 6.285, -8.81], [3.723, 6.304, -8.782], [1.308, 6.315, -8.783], [1.236, 2.488, -8.041], [-1.244, 7.526, -8.033], [1.258, 5.067, -8.025], [3.787, 5.059, -8.021], [-3.776, 5.042, -8.01], [1.279, 7.557, -8.009], [-1.258, 5.05, -8.012], [-1.276, 2.515, -8.014], [2.511, 2.525, -7.134], [-0.005, 2.531, -7.113], [2.521, 5.018, -7.12], [0.007, 5.034, -7.112], [5.034, 5.031, -7.103], [0.006, 7.559, -7.117], [-2.516, 5.037, -7.104], [2.522, 7.567, -7.09], [-0.0, 1.266, -6.228], [-2.518, 6.295, -6.232], [0.007, 3.781, -6.225], [2.528, 3.774, -6.236], [0.003, 6.298, -6.229], [-0.005, 8.808, -6.227], [2.517, 6.293, -6.228], [-2.521, 3.784, -6.214], [-1.26, 1.259, -5.338], [1.26, 1.265, -5.34], [1.27, 3.775, -5.34], [-1.257, 3.773, -5.339], [3.777, 3.779, -5.331], [-1.258, 6.295, -5.338], [1.258, 6.293, -5.335], [1.255, 8.816, -5.333], [-1.258, 2.52, -4.447], [-3.778, 5.04, -4.45], [3.779, 5.04, -4.446], [1.26, 5.035, -4.448], [1.258, 2.518, -4.45], [-1.258, 7.554, -4.449], [-1.258, 5.028, -4.451], [1.26, 7.557, -4.45], [0.0, 0.0, -3.561], [0.0, 2.518, -3.561], [-2.518, 2.518, -3.561], [-2.518, 5.036, -3.561], [2.518, 2.518, -3.561], [2.518, 5.036, -3.561], [0.0, 5.036, -3.561], [0.0, 7.553, -3.561], [0.0, 1.259, -2.67], [0.0, 3.777, -2.67], [-2.518, 3.777, -2.67], [-2.518, 6.294, -2.67], [2.518, 3.777, -2.67], [2.518, 6.294, -2.67], [0.0, 6.294, -2.67], [0.0, 8.812, -2.67], [-3.777, 3.777, -1.78], [1.259, 1.259, -1.78], [-1.259, 1.259, -1.78], [-1.259, 3.777, -1.78], [-1.259, 6.294, -1.78], [3.777, 3.777, -1.78], [1.259, 3.777, -1.78], [1.259, 6.294, -1.78], [-3.777, 5.036, -0.89], [1.259, 2.518, -0.89], [-1.259, 2.518, -0.89], [-1.259, 5.036, -0.89], [-1.259, 7.553, -0.89], [3.777, 5.036, -0.89], [1.259, 5.036, -0.89], [1.259, 7.553, -0.89], [-2.518, 2.518, 0.0], [-2.518, 5.036, 0.0], [0.0, 0.0, 0.0], [0.0, 2.518, 0.0], [0.0, 5.036, 0.0], [0.0, 7.553, 0.0], [2.518, 2.518, 0.0], [2.518, 5.036, 0.0], [-2.518, 3.777, 0.89], [-2.518, 6.294, 0.89], [0.0, 1.259, 0.89], [0.0, 3.777, 0.89], [0.0, 6.294, 0.89], [0.0, 8.812, 0.89], [2.518, 3.777, 0.89], [2.518, 6.294, 0.89], [-1.259, 1.259, 1.78], [-1.259, 3.777, 1.78], [-3.777, 3.777, 1.78], [1.259, 1.259, 1.78], [1.259, 3.777, 1.78], [1.259, 6.294, 1.78], [-1.259, 6.294, 1.78], [3.777, 3.777, 1.78], [-1.259, 2.518, 2.67], [-1.259, 5.036, 2.67], [-3.777, 5.036, 2.67], [1.259, 2.518, 2.67], [1.259, 5.036, 2.67], [1.259, 7.553, 2.67], [-1.259, 7.553, 2.67], [3.777, 5.036, 2.67], [0.0, 0.0, 3.561], [0.0, 2.518, 3.561], [-2.518, 2.518, 3.561], [-2.518, 5.036, 3.561], [2.518, 2.518, 3.561], [2.518, 5.036, 3.561], [0.0, 5.036, 3.561], [0.0, 7.553, 3.561], [-0.003, 6.294, 4.45], [2.513, 3.774, 4.448], [-2.513, 3.778, 4.451], [-2.52, 6.294, 4.449], [2.517, 6.296, 4.448], [0.002, 1.258, 4.45], [0.003, 3.777, 4.45], [-0.004, 8.811, 4.448], [-1.256, 3.777, 5.339], [-3.775, 3.778, 5.335], [-1.26, 1.258, 5.335], [1.26, 1.257, 5.342], [-1.262, 6.298, 5.339], [1.258, 6.298, 5.335], [-1.263, 8.813, 5.337], [1.258, 3.773, 5.344], [-1.262, 2.518, 6.226], [3.777, 5.034, 6.225], [-1.262, 5.038, 6.227], [1.251, 5.037, 6.222], [1.259, 7.559, 6.226], [1.254, 2.513, 6.235], [-3.773, 5.037, 6.228], [-1.255, 7.552, 6.23], [-2.519, 2.519, 7.119], [0.003, 7.551, 7.12], [-0.006, 5.034, 7.117], [2.515, 5.028, 7.1], [0.004, 10.075, 7.116], [-0.008, 2.518, 7.12], [-2.516, 5.048, 7.128], [2.519, 2.516, 7.121], [2.516, 6.279, 7.977], [2.519, 3.778, 7.993], [-0.008, 1.256, 8.004], [-0.002, 3.783, 8.002], [0.001, 8.82, 7.996], [0.006, 6.287, 8.003], [-2.521, 3.8, 8.004], [-2.521, 6.297, 8.031], [-1.258, 8.804, 8.903], [3.754, 6.296, 8.9], [1.278, 6.298, 8.9], [1.26, 3.773, 8.904], [-1.256, 3.751, 8.909], [1.249, 8.783, 8.909], [-1.239, 6.33, 8.928], [1.235, 1.293, 8.931], [-1.317, 2.504, 9.67], [1.314, 7.539, 9.672], [-1.201, 7.573, 9.702], [1.2, 2.539, 9.698], [3.711, 5.035, 9.729], [1.326, 5.038, 9.733], [-1.2, 5.032, 9.795], [-3.84, 5.029, 9.794], [-2.519, 4.921, 11.279], [4.85, 5.036, 11.389], [0.184, 5.032, 11.388], [2.513, 2.755, 11.613], [0.912, 7.585, 11.968], [-0.924, 2.55, 11.969], [2.513, 5.582, 13.085], [-2.524, 5.108, 13.915], [0.014, 1.308, 14.345], [-0.024, 6.342, 14.344], [0.88, 3.848, 14.455], [-0.89, 8.885, 14.454], [-2.523, 7.123, 15.788], [2.51, 7.178, 15.467], [-0.002, 7.777, 16.894], [-0.008, 2.74, 16.897], [-4.252, 5.26, 16.897], [-0.791, 5.26, 16.894], [-2.523, 3.398, 18.008], [2.511, 3.337, 18.321], [-0.025, 4.176, 19.435], [0.014, 9.211, 19.437], [0.878, 6.672, 19.345], [-0.89, 1.635, 19.346]]}, "structure_relaxed_in_r2scan": {"lattice_angstrom": [[5.035, 5.035, 0.0], [-5.035, 5.035, 0.0], [-0.002, -3.314, 33.106]], "species": ["Pb", "Rh", "Pb", "Pb", "Pb", "Rh", "Rh", "Rh", "N", "N", "N", "N", "N", "N", "N", "N", "C", "C", "C", "C", "C", "C", "C", "C", "C", "C", "C", "C", "C", "C", "C", "C", "C", "C", "C", "C", "C", "C", "C", "C", "C", "C", "C", "C", "C", "C", "C", "C", "C", "C", "C", "C", "C", "C", "C", "C", "C", "C", "C", "C", "C", "C", "C", "C", "C", "C", "C", "C", "C", "C", "C", "C", "C", "C", "C", "C", "C", "C", "C", "C", "C", "C", "C", "C", "C", "C", "C", "C", "C", "C", "C", "C", "C", "C", "C", "C", "C", "C", "C", "C", "C", "C", "C", "C", "C", "C", "C", "C", "C", "C", "C", "C", "C", "C", "C", "C", "C", "C", "C", "C", "C", "C", "C", "C", "C", "C", "C", "C", "C", "C", "C", "C", "C", "C", "C", "C", "C", "C", "C", "C", "C", "C", "C", "C", "C", "C", "C", "C", "C", "C", "C", "C", "C", "C", "C", "C", "C", "C", "C", "C", "C", "C", "C", "C", "C", "C", "C", "C", "C", "C", "C", "C", "C", "C", "C", "C", "N", "N", "N", "N", "N", "N", "N", "N", "Rh", "Rh", "Rh", "Pb", "Pb", "Pb", "Rh", "Pb", "Rh", "Rh", "Pb", "Pb", "Rh", "Pb", "Rh", "Rh", "Pb", "Pb", "Rh", "Pb", "Rh", "Rh", "Pb", "Pb"], "cartesian_positions_angstrom": [[2.516, 3.634, -13.063], [-2.518, 3.563, -11.914], [-0.909, 1.292, -11.182], [0.907, 6.328, -11.182], [-2.519, 6.115, -10.721], [0.146, 8.828, -10.485], [-0.145, 3.792, -10.487], [2.518, 3.822, -10.437], [-1.216, 8.814, -8.912], [1.216, 3.78, -8.913], [-3.709, 3.786, -8.853], [-1.328, 3.786, -8.858], [1.172, 1.242, -8.824], [-1.172, 6.274, -8.829], [3.659, 6.308, -8.787], [1.375, 6.307, -8.788], [1.238, 2.482, -8.044], [-1.237, 7.513, -8.047], [1.264, 5.059, -8.024], [3.768, 5.058, -8.024], [-3.783, 5.043, -8.026], [1.286, 7.563, -8.019], [-1.254, 5.042, -8.027], [-1.284, 2.529, -8.022], [2.52, 2.519, -7.148], [-0.009, 2.525, -7.125], [2.516, 5.009, -7.113], [0.002, 5.033, -7.119], [5.03, 5.03, -7.12], [0.008, 7.563, -7.127], [-2.518, 5.038, -7.115], [2.52, 7.574, -7.091], [-0.004, 1.26, -6.242], [-2.52, 6.297, -6.242], [0.002, 3.778, -6.233], [2.515, 3.764, -6.234], [0.002, 6.299, -6.24], [-0.002, 8.812, -6.23], [2.517, 6.293, -6.232], [-2.517, 3.788, -6.219], [-1.258, 1.26, -5.342], [1.255, 1.263, -5.345], [1.257, 3.773, -5.338], [-1.256, 3.781, -5.334], [3.774, 3.77, -5.34], [-1.258, 6.297, -5.346], [1.257, 6.297, -5.342], [1.258, 8.817, -5.334], [-1.259, 2.518, -4.45], [-3.778, 5.039, -4.451], [3.776, 5.036, -4.453], [1.259, 5.038, -4.452], [1.259, 2.518, -4.45], [-1.259, 7.551, -4.451], [-1.258, 5.039, -4.451], [1.259, 7.555, -4.449], [0.0, 0.0, -3.561], [0.0, 2.518, -3.561], [-2.518, 2.518, -3.561], [-2.518, 5.036, -3.561], [2.518, 2.518, -3.561], [2.518, 5.036, -3.561], [0.0, 5.036, -3.561], [0.0, 7.553, -3.561], [0.0, 1.259, -2.67], [0.0, 3.777, -2.67], [-2.518, 3.777, -2.67], [-2.518, 6.294, -2.67], [2.518, 3.777, -2.67], [2.518, 6.294, -2.67], [0.0, 6.294, -2.67], [0.0, 8.812, -2.67], [-3.777, 3.777, -1.78], [1.259, 1.259, -1.78], [-1.259, 1.259, -1.78], [-1.259, 3.777, -1.78], [-1.259, 6.294, -1.78], [3.777, 3.777, -1.78], [1.259, 3.777, -1.78], [1.259, 6.294, -1.78], [-3.777, 5.036, -0.89], [1.259, 2.518, -0.89], [-1.259, 2.518, -0.89], [-1.259, 5.036, -0.89], [-1.259, 7.553, -0.89], [3.777, 5.036, -0.89], [1.259, 5.036, -0.89], [1.259, 7.553, -0.89], [-2.518, 2.518, 0.0], [-2.518, 5.036, 0.0], [0.0, 0.0, 0.0], [0.0, 2.518, 0.0], [0.0, 5.036, 0.0], [0.0, 7.553, 0.0], [2.518, 2.518, 0.0], [2.518, 5.036, 0.0], [-2.518, 3.777, 0.89], [-2.518, 6.294, 0.89], [0.0, 1.259, 0.89], [0.0, 3.777, 0.89], [0.0, 6.294, 0.89], [0.0, 8.812, 0.89], [2.518, 3.777, 0.89], [2.518, 6.294, 0.89], [-1.259, 1.259, 1.78], [-1.259, 3.777, 1.78], [-3.777, 3.777, 1.78], [1.259, 1.259, 1.78], [1.259, 3.777, 1.78], [1.259, 6.294, 1.78], [-1.259, 6.294, 1.78], [3.777, 3.777, 1.78], [-1.259, 2.518, 2.67], [-1.259, 5.036, 2.67], [-3.777, 5.036, 2.67], [1.259, 2.518, 2.67], [1.259, 5.036, 2.67], [1.259, 7.553, 2.67], [-1.259, 7.553, 2.67], [3.777, 5.036, 2.67], [0.0, 0.0, 3.561], [0.0, 2.518, 3.561], [-2.518, 2.518, 3.561], [-2.518, 5.036, 3.561], [2.518, 2.518, 3.561], [2.518, 5.036, 3.561], [0.0, 5.036, 3.561], [0.0, 7.553, 3.561], [-0.001, 6.295, 4.45], [2.519, 3.775, 4.45], [-2.519, 3.776, 4.452], [-2.518, 6.296, 4.45], [2.516, 6.295, 4.452], [0.0, 1.26, 4.45], [-0.001, 3.776, 4.451], [-0.0, 8.811, 4.451], [-1.26, 3.774, 5.341], [-3.777, 3.779, 5.341], [-1.259, 1.259, 5.338], [1.259, 1.262, 5.341], [-1.259, 6.295, 5.342], [1.257, 6.294, 5.339], [-1.257, 8.812, 5.342], [1.258, 3.775, 5.339], [-1.262, 2.516, 6.231], [3.778, 5.034, 6.228], [-1.261, 5.038, 6.23], [1.256, 5.032, 6.225], [1.259, 7.555, 6.229], [1.254, 2.517, 6.235], [-3.776, 5.042, 6.23], [-1.257, 7.551, 6.235], [-2.52, 2.521, 7.122], [0.004, 7.551, 7.127], [-0.004, 5.039, 7.122], [2.516, 5.029, 7.11], [0.003, 10.071, 7.124], [-0.007, 2.517, 7.129], [-2.519, 5.045, 7.126], [2.516, 2.517, 7.13], [2.518, 6.278, 7.984], [2.518, 3.775, 8.004], [-0.008, 1.254, 8.016], [-0.007, 3.783, 8.008], [0.004, 8.815, 8.01], [0.005, 6.29, 8.017], [-2.516, 3.803, 8.006], [-2.521, 6.294, 8.033], [-1.254, 8.806, 8.917], [3.752, 6.287, 8.912], [1.283, 6.287, 8.91], [1.251, 3.773, 8.915], [-1.264, 3.756, 8.918], [1.266, 8.793, 8.915], [-1.243, 6.331, 8.934], [1.238, 1.297, 8.935], [-1.371, 2.507, 9.68], [1.371, 7.542, 9.676], [-1.177, 7.571, 9.715], [1.174, 2.538, 9.714], [3.712, 5.028, 9.745], [1.322, 5.029, 9.745], [-1.214, 5.036, 9.805], [-3.821, 5.036, 9.806], [-2.518, 4.992, 11.327], [4.891, 5.024, 11.379], [0.144, 5.022, 11.379], [2.516, 2.7, 11.611], [0.905, 7.523, 12.067], [-0.911, 2.488, 12.069], [2.517, 5.255, 12.808], [-2.521, 5.172, 13.953], [-0.044, 1.304, 14.528], [0.038, 6.339, 14.528], [0.904, 3.851, 14.553], [-0.908, 8.887, 14.554], [-2.52, 7.117, 15.88], [2.515, 7.231, 15.538], [0.001, 7.782, 16.994], [-0.005, 2.747, 16.994], [-4.234, 5.266, 16.996], [-0.807, 5.266, 16.996], [-2.52, 3.414, 18.112], [2.515, 3.3, 18.449], [0.04, 4.19, 19.459], [-0.046, 9.224, 19.459], [0.904, 6.678, 19.439], [-0.909, 1.643, 19.439]]}}, {"contact_face": "(10-10)", "contact_strains_percent": [6.5, -6.4], "area_angstrom2": 50.7, "formula": "C168N16Pb16Rh18", "electron_barrier_eV": 3.35, "hole_barrier_eV": 1.95, "interface_energy_J_per_m2": 4.04, "k_mesh": [6, 4, 1], "largest_force_eV_per_angstrom": 0.327, "relaxation_settled": true, "thickest_mixed_layer_angstrom": 0.0, "contact_atoms": 34, "contact_atoms_over_3.6_angstrom_from_the_semiconductors": 24, "structure_from_the_learned_potential": {"lattice_angstrom": [[2.518, 5.035, 0.0], [-7.553, 5.035, 0.0], [2.718, -3.937, 35.104]], "species": ["Rh", "Rh", "Rh", "Rh", "Pb", "Pb", "Pb", "Pb", "Rh", "Rh", "N", "N", "N", "N", "N", "N", "N", "N", "C", "C", "C", "C", "C", "C", "C", "C", "C", "C", "C", "C", "C", "C", "C", "C", "C", "C", "C", "C", "C", "C", "C", "C", "C", "C", "C", "C", "C", "C", "C", "C", "C", "C", "C", "C", "C", "C", "C", "C", "C", "C", "C", "C", "C", "C", "C", "C", "C", "C", "C", "C", "C", "C", "C", "C", "C", "C", "C", "C", "C", "C", "C", "C", "C", "C", "C", "C", "C", "C", "C", "C", "C", "C", "C", "C", "C", "C", "C", "C", "C", "C", "C", "C", "C", "C", "C", "C", "C", "C", "C", "C", "C", "C", "C", "C", "C", "C", "C", "C", "C", "C", "C", "C", "C", "C", "C", "C", "C", "C", "C", "C", "C", "C", "C", "C", "C", "C", "C", "C", "C", "C", "C", "C", "C", "C", "C", "C", "C", "C", "C", "C", "C", "C", "C", "C", "C", "C", "C", "C", "C", "C", "C", "C", "C", "C", "C", "C", "C", "C", "C", "C", "C", "C", "C", "C", "C", "C", "C", "C", "C", "C", "C", "C", "C", "C", "C", "C", "N", "N", "N", "N", "N", "N", "N", "N", "Rh", "Rh", "Rh", "Rh", "Pb", "Pb", "Rh", "Rh", "Pb", "Pb", "Pb", "Pb", "Rh", "Rh", "Rh", "Rh", "Pb", "Pb", "Pb", "Pb", "Rh", "Rh", "Pb", "Pb"], "cartesian_positions_angstrom": [[-1.974, 4.164, -15.031], [-0.707, 6.609, -14.849], [-4.461, 8.77, -14.716], [-5.786, 6.365, -14.791], [0.565, 4.264, -14.105], [-3.255, 6.439, -13.715], [-1.772, 2.458, -12.663], [-6.295, 4.93, -12.436], [-1.357, 5.146, -12.259], [-6.208, 7.585, -12.181], [-0.047, 2.514, -10.684], [-4.921, 7.562, -10.658], [-0.077, 5.056, -10.626], [2.48, 5.026, -10.611], [-4.918, 5.029, -10.606], [-2.536, 5.055, -10.596], [-2.1, 7.573, -10.572], [-2.972, 2.535, -10.533], [-0.033, 3.778, -9.839], [-0.011, 1.248, -9.837], [-4.999, 6.305, -9.826], [-5.016, 8.813, -9.822], [-4.955, 3.823, -9.766], [-0.086, 6.258, -9.768], [-2.456, 6.29, -9.768], [-2.585, 3.821, -9.757], [-1.281, 1.268, -8.926], [-6.288, 6.301, -8.922], [-3.75, 8.806, -8.907], [1.252, 3.78, -8.931], [-1.283, 3.749, -8.912], [-3.752, 6.332, -8.9], [-1.268, 6.252, -8.822], [-3.775, 3.836, -8.817], [1.244, 5.033, -8.031], [1.247, 2.523, -8.036], [-3.769, 7.569, -8.003], [-6.284, 5.045, -8.026], [-1.27, 2.509, -8.019], [-1.269, 5.009, -7.976], [-3.768, 5.071, -7.97], [-1.258, 7.558, -7.972], [2.514, 5.038, -7.141], [-0.006, 2.511, -7.125], [-5.047, 7.563, -7.128], [-0.001, 5.016, -7.111], [-5.039, 5.053, -7.108], [-2.517, 7.562, -7.097], [-2.517, 2.514, -7.1], [-2.518, 5.037, -7.084], [-0.005, 1.254, -6.238], [-5.033, 8.82, -6.24], [0.001, 3.766, -6.225], [-5.043, 6.306, -6.228], [-5.037, 3.787, -6.219], [0.002, 6.287, -6.227], [-2.512, 6.299, -6.21], [-2.52, 3.773, -6.212], [1.263, 3.772, -5.345], [-1.262, 1.257, -5.34], [-6.299, 6.302, -5.344], [-1.259, 3.775, -5.335], [-3.78, 8.825, -5.337], [-3.779, 6.298, -5.335], [-3.778, 3.776, -5.332], [-1.254, 6.291, -5.331], [1.258, 2.52, -4.451], [1.261, 5.033, -4.455], [-6.297, 5.047, -4.449], [-1.257, 2.517, -4.449], [-3.777, 5.035, -4.446], [-3.778, 7.56, -4.45], [-1.258, 7.552, -4.445], [-1.256, 5.033, -4.445], [-5.036, 7.553, -3.561], [-7.553, 5.036, -3.561], [-2.518, 5.036, -3.561], [-2.518, 7.553, -3.561], [-5.036, 5.036, -3.561], [0.0, 2.518, -3.561], [0.0, 5.036, -3.561], [-2.518, 2.518, -3.561], [-5.036, 8.812, -2.67], [0.0, 1.259, -2.67], [-2.518, 6.294, -2.67], [-5.036, 3.777, -2.67], [-5.036, 6.294, -2.67], [0.0, 3.777, -2.67], [0.0, 6.294, -2.67], [-2.518, 3.777, -2.67], [-3.777, 6.294, -1.78], [-3.777, 8.812, -1.78], [-1.259, 3.777, -1.78], [-1.259, 6.294, -1.78], [-3.777, 3.777, -1.78], [-6.294, 6.294, -1.78], [1.259, 3.777, -1.78], [-1.259, 1.259, -1.78], [-3.777, 7.553, -0.89], [-6.294, 5.036, -0.89], [-1.259, 5.036, -0.89], [-3.777, 2.518, -0.89], [-3.777, 5.036, -0.89], [-6.294, 7.553, -0.89], [1.259, 5.036, -0.89], [-1.259, 2.518, -0.89], [-2.518, 5.036, 0.0], [-2.518, 7.553, 0.0], [0.0, 2.518, 0.0], [0.0, 5.036, 0.0], [-2.518, 2.518, 0.0], [-5.036, 5.036, 0.0], [-5.036, 7.553, 0.0], [-7.553, 5.036, 0.0], [-2.518, 6.294, 0.89], [-5.036, 3.777, 0.89], [0.0, 3.777, 0.89], [0.0, 6.294, 0.89], [-2.518, 3.777, 0.89], [-5.036, 6.294, 0.89], [-5.036, 8.812, 0.89], [0.0, 1.259, 0.89], [-1.259, 3.777, 1.78], [-1.259, 6.294, 1.78], [-6.294, 6.294, 1.78], [1.259, 3.777, 1.78], [-1.259, 1.259, 1.78], [-3.777, 3.777, 1.78], [-3.777, 6.294, 1.78], [-3.777, 8.812, 1.78], [-1.259, 5.036, 2.67], [-1.259, 7.553, 2.67], [-6.294, 7.553, 2.67], [1.259, 5.036, 2.67], [-1.259, 2.518, 2.67], [-3.777, 5.036, 2.67], [-3.777, 7.553, 2.67], [-6.294, 5.036, 2.67], [0.0, 2.518, 3.561], [0.0, 5.036, 3.561], [-5.036, 5.036, 3.561], [-5.036, 7.553, 3.561], [-7.553, 5.036, 3.561], [-2.518, 2.518, 3.561], [-2.518, 5.036, 3.561], [-2.518, 7.553, 3.561], [0.0, 1.26, 4.446], [-5.036, 6.295, 4.446], [0.001, 3.776, 4.45], [-2.517, 3.777, 4.45], [-5.037, 3.776, 4.45], [0.001, 6.296, 4.45], [-2.514, 6.293, 4.45], [-5.038, 8.812, 4.448], [-6.294, 6.29, 5.334], [-3.778, 8.806, 5.338], [-1.257, 6.292, 5.342], [-3.775, 3.778, 5.343], [-3.777, 6.292, 5.338], [-1.26, 3.776, 5.342], [1.257, 3.774, 5.339], [-1.258, 1.258, 5.338], [-3.774, 7.547, 6.233], [1.259, 5.037, 6.228], [-1.259, 2.514, 6.234], [1.256, 2.515, 6.224], [-6.295, 5.03, 6.225], [-3.776, 5.038, 6.238], [-1.262, 5.034, 6.235], [-3.775, 2.514, 6.234], [-5.044, 7.543, 7.105], [0.01, -0.006, 7.103], [-5.042, 5.028, 7.113], [0.005, 2.513, 7.115], [-2.51, 7.546, 7.12], [-2.522, 2.514, 7.123], [-2.514, 5.033, 7.123], [-0.008, 5.031, 7.115], [-5.036, 8.806, 7.994], [-5.009, 6.286, 8.015], [-0.028, 1.253, 8.012], [-5.04, 3.767, 8.023], [-2.519, 3.774, 8.025], [0.001, 3.777, 8.023], [0.03, 6.287, 8.035], [-2.553, 6.292, 8.037], [-3.788, 6.33, 8.8], [-1.249, 1.219, 8.794], [-3.792, 8.761, 8.819], [1.273, 3.816, 8.818], [-3.783, 3.817, 8.836], [-1.256, 3.737, 8.834], [-6.295, 6.288, 8.874], [-1.262, 6.288, 8.922], [-6.102, 7.64, 10.379], [-6.481, 4.94, 10.386], [-3.733, 2.594, 10.458], [-1.302, 4.955, 10.459], [-3.936, 5.489, 10.993], [-1.084, 2.05, 10.982], [-6.228, 6.314, 12.747], [-2.498, 3.767, 12.813], [-4.983, 8.821, 12.762], [-1.239, 6.293, 12.96], [-4.405, 5.025, 14.36], [-0.563, 2.53, 14.329], [-5.616, 7.588, 15.243], [-1.905, 5.035, 15.331], [-6.911, 5.063, 15.234], [-3.047, 2.501, 15.364], [-3.097, 7.536, 16.1], [0.648, 5.048, 16.134], [-6.285, 6.421, 17.682], [-2.394, 3.695, 17.846], [-4.98, 8.87, 17.722], [-1.243, 6.23, 17.829], [-2.994, 7.804, 19.288], [0.712, 5.053, 19.44]]}, "structure_relaxed_in_r2scan": {"lattice_angstrom": [[2.518, 5.035, 0.0], [-7.553, 5.035, 0.0], [2.719, -3.934, 35.292]], "species": ["Rh", "Rh", "Rh", "Rh", "Pb", "Pb", "Pb", "Pb", "Rh", "Rh", "N", "N", "N", "N", "N", "N", "N", "N", "C", "C", "C", "C", "C", "C", "C", "C", "C", "C", "C", "C", "C", "C", "C", "C", "C", "C", "C", "C", "C", "C", "C", "C", "C", "C", "C", "C", "C", "C", "C", "C", "C", "C", "C", "C", "C", "C", "C", "C", "C", "C", "C", "C", "C", "C", "C", "C", "C", "C", "C", "C", "C", "C", "C", "C", "C", "C", "C", "C", "C", "C", "C", "C", "C", "C", "C", "C", "C", "C", "C", "C", "C", "C", "C", "C", "C", "C", "C", "C", "C", "C", "C", "C", "C", "C", "C", "C", "C", "C", "C", "C", "C", "C", "C", "C", "C", "C", "C", "C", "C", "C", "C", "C", "C", "C", "C", "C", "C", "C", "C", "C", "C", "C", "C", "C", "C", "C", "C", "C", "C", "C", "C", "C", "C", "C", "C", "C", "C", "C", "C", "C", "C", "C", "C", "C", "C", "C", "C", "C", "C", "C", "C", "C", "C", "C", "C", "C", "C", "C", "C", "C", "C", "C", "C", "C", "C", "C", "C", "C", "C", "C", "C", "C", "C", "C", "C", "C", "N", "N", "N", "N", "N", "N", "N", "N", "Rh", "Rh", "Rh", "Rh", "Pb", "Pb", "Rh", "Rh", "Pb", "Pb", "Pb", "Pb", "Rh", "Rh", "Rh", "Rh", "Pb", "Pb", "Pb", "Pb", "Rh", "Rh", "Pb", "Pb"], "cartesian_positions_angstrom": [[-1.886, 4.146, -15.205], [-0.687, 6.613, -14.927], [-4.336, 8.691, -14.631], [-5.773, 6.332, -14.946], [0.654, 4.262, -14.219], [-3.216, 6.356, -13.829], [-1.854, 2.514, -12.751], [-6.267, 4.994, -12.484], [-1.324, 5.08, -12.338], [-6.254, 7.602, -12.217], [-0.068, 2.498, -10.677], [-4.936, 7.564, -10.672], [-0.059, 5.034, -10.65], [2.493, 5.021, -10.619], [-4.911, 5.034, -10.598], [-2.548, 5.051, -10.64], [-2.097, 7.563, -10.581], [-2.956, 2.527, -10.554], [-0.026, 3.762, -9.844], [-0.011, 1.241, -9.844], [-5.009, 6.31, -9.836], [-5.028, 8.812, -9.829], [-4.958, 3.82, -9.781], [-0.078, 6.24, -9.788], [-2.458, 6.28, -9.784], [-2.587, 3.812, -9.775], [-1.281, 1.269, -8.932], [-6.291, 6.293, -8.926], [-3.755, 8.804, -8.922], [1.249, 3.773, -8.929], [-1.281, 3.742, -8.922], [-3.756, 6.332, -8.914], [-1.265, 6.252, -8.838], [-3.775, 3.825, -8.83], [1.247, 5.034, -8.042], [1.249, 2.515, -8.04], [-3.768, 7.566, -8.017], [-6.287, 5.038, -8.034], [-1.273, 2.507, -8.019], [-1.271, 5.005, -7.994], [-3.77, 5.07, -7.99], [-1.255, 7.555, -7.982], [2.514, 5.036, -7.14], [-0.002, 2.51, -7.131], [-5.044, 7.563, -7.136], [-0.001, 5.015, -7.125], [-5.038, 5.056, -7.119], [-2.515, 7.559, -7.111], [-2.52, 2.507, -7.104], [-2.52, 5.036, -7.1], [-0.002, 1.254, -6.239], [-5.035, 8.815, -6.24], [-0.002, 3.767, -6.232], [-5.039, 6.307, -6.235], [-5.04, 3.786, -6.232], [0.002, 6.279, -6.228], [-2.514, 6.298, -6.218], [-2.522, 3.774, -6.219], [1.258, 3.777, -5.346], [-1.259, 1.254, -5.341], [-6.296, 6.3, -5.344], [-1.26, 3.769, -5.339], [-3.777, 8.816, -5.34], [-3.78, 6.295, -5.339], [-3.784, 3.775, -5.336], [-1.256, 6.294, -5.333], [1.258, 2.521, -4.452], [1.26, 5.035, -4.451], [-6.295, 5.039, -4.453], [-1.258, 2.514, -4.449], [-3.778, 5.034, -4.45], [-3.777, 7.553, -4.45], [-1.259, 7.553, -4.447], [-1.258, 5.03, -4.451], [-5.036, 7.553, -3.561], [-7.553, 5.036, -3.561], [-2.518, 5.036, -3.561], [-2.518, 7.553, -3.561], [-5.036, 5.036, -3.561], [0.0, 2.518, -3.561], [0.0, 5.036, -3.561], [-2.518, 2.518, -3.561], [-5.036, 8.812, -2.67], [0.0, 1.259, -2.67], [-2.518, 6.294, -2.67], [-5.036, 3.777, -2.67], [-5.036, 6.294, -2.67], [0.0, 3.777, -2.67], [0.0, 6.294, -2.67], [-2.518, 3.777, -2.67], [-3.777, 6.294, -1.78], [-3.777, 8.812, -1.78], [-1.259, 3.777, -1.78], [-1.259, 6.294, -1.78], [-3.777, 3.777, -1.78], [-6.294, 6.294, -1.78], [1.259, 3.777, -1.78], [-1.259, 1.259, -1.78], [-3.777, 7.553, -0.89], [-6.294, 5.036, -0.89], [-1.259, 5.036, -0.89], [-3.777, 2.518, -0.89], [-3.777, 5.036, -0.89], [-6.294, 7.553, -0.89], [1.259, 5.036, -0.89], [-1.259, 2.518, -0.89], [-2.518, 5.036, 0.0], [-2.518, 7.553, 0.0], [0.0, 2.518, 0.0], [0.0, 5.036, 0.0], [-2.518, 2.518, 0.0], [-5.036, 5.036, 0.0], [-5.036, 7.553, 0.0], [-7.553, 5.036, 0.0], [-2.518, 6.294, 0.89], [-5.036, 3.777, 0.89], [0.0, 3.777, 0.89], [0.0, 6.294, 0.89], [-2.518, 3.777, 0.89], [-5.036, 6.294, 0.89], [-5.036, 8.812, 0.89], [0.0, 1.259, 0.89], [-1.259, 3.777, 1.78], [-1.259, 6.294, 1.78], [-6.294, 6.294, 1.78], [1.259, 3.777, 1.78], [-1.259, 1.259, 1.78], [-3.777, 3.777, 1.78], [-3.777, 6.294, 1.78], [-3.777, 8.812, 1.78], [-1.259, 5.036, 2.67], [-1.259, 7.553, 2.67], [-6.294, 7.553, 2.67], [1.259, 5.036, 2.67], [-1.259, 2.518, 2.67], [-3.777, 5.036, 2.67], [-3.777, 7.553, 2.67], [-6.294, 5.036, 2.67], [0.0, 2.518, 3.561], [0.0, 5.036, 3.561], [-5.036, 5.036, 3.561], [-5.036, 7.553, 3.561], [-7.553, 5.036, 3.561], [-2.518, 2.518, 3.561], [-2.518, 5.036, 3.561], [-2.518, 7.553, 3.561], [0.0, 1.259, 4.451], [-5.037, 6.294, 4.45], [0.002, 3.778, 4.451], [-2.517, 3.777, 4.454], [-5.033, 3.775, 4.451], [0.0, 6.295, 4.45], [-2.521, 6.294, 4.45], [-5.033, 8.812, 4.449], [-6.295, 6.29, 5.337], [-3.775, 8.811, 5.336], [-1.26, 6.292, 5.336], [-3.775, 3.773, 5.343], [-3.777, 6.29, 5.339], [-1.257, 3.777, 5.342], [1.261, 3.773, 5.337], [-1.261, 1.257, 5.339], [-3.778, 7.55, 6.232], [1.262, 5.034, 6.233], [-1.263, 2.517, 6.234], [1.256, 2.515, 6.226], [-6.288, 5.032, 6.226], [-3.774, 5.031, 6.237], [-1.259, 5.038, 6.235], [-3.777, 2.512, 6.234], [-5.046, 7.546, 7.109], [0.012, -0.0, 7.108], [-5.039, 5.027, 7.12], [0.003, 2.519, 7.115], [-2.515, 7.545, 7.124], [-2.525, 2.513, 7.126], [-2.51, 5.033, 7.128], [-0.002, 5.034, 7.124], [-5.035, 8.809, 8.007], [-5.004, 6.284, 8.011], [-0.031, 1.263, 8.007], [-5.04, 3.764, 8.032], [-2.519, 3.773, 8.032], [0.006, 3.78, 8.033], [0.028, 6.291, 8.036], [-2.549, 6.291, 8.039], [-3.787, 6.309, 8.806], [-1.25, 1.23, 8.803], [-3.795, 8.744, 8.843], [1.278, 3.836, 8.843], [-3.778, 3.824, 8.844], [-1.258, 3.726, 8.842], [-6.295, 6.29, 8.866], [-1.261, 6.291, 8.919], [-6.072, 7.581, 10.378], [-6.504, 5.003, 10.374], [-3.686, 2.601, 10.46], [-1.358, 4.964, 10.472], [-3.975, 5.381, 11.076], [-1.031, 2.17, 11.05], [-6.225, 6.253, 12.777], [-2.506, 3.687, 12.886], [-4.931, 8.809, 12.734], [-1.238, 6.296, 12.944], [-4.4, 5.047, 14.498], [-0.484, 2.567, 14.471], [-5.432, 7.688, 15.094], [-1.846, 5.143, 15.254], [-6.906, 5.217, 15.379], [-2.925, 2.627, 15.582], [-3.013, 7.513, 16.196], [0.646, 5.111, 16.241], [-6.246, 6.406, 17.728], [-2.413, 3.675, 18.01], [-5.013, 8.784, 17.741], [-1.298, 6.094, 17.908], [-2.989, 7.83, 19.344], [0.751, 5.034, 19.509]]}}, {"contact_face": "(10-11)", "contact_strains_percent": [4.7, -4.3], "area_angstrom2": 38.0, "formula": "C120N12Pb12Rh10", "electron_barrier_eV": 3.22, "hole_barrier_eV": 2.08, "interface_energy_J_per_m2": 4.07, "k_mesh": [6, 4, 1], "largest_force_eV_per_angstrom": 0.281, "relaxation_settled": true, "thickest_mixed_layer_angstrom": 0.0, "contact_atoms": 22, "contact_atoms_over_3.6_angstrom_from_the_semiconductors": 16, "structure_from_the_learned_potential": {"lattice_angstrom": [[2.518, 5.035, 0.0], [-5.035, 5.035, 0.0], [0.893, 0.384, 33.113]], "species": ["Rh", "Rh", "Pb", "Rh", "Pb", "Pb", "N", "N", "N", "N", "N", "N", "C", "C", "C", "C", "C", "C", "C", "C", "C", "C", "C", "C", "C", "C", "C", "C", "C", "C", "C", "C", "C", "C", "C", "C", "C", "C", "C", "C", "C", "C", "C", "C", "C", "C", "C", "C", "C", "C", "C", "C", "C", "C", "C", "C", "C", "C", "C", "C", "C", "C", "C", "C", "C", "C", "C", "C", "C", "C", "C", "C", "C", "C", "C", "C", "C", "C", "C", "C", "C", "C", "C", "C", "C", "C", "C", "C", "C", "C", "C", "C", "C", "C", "C", "C", "C", "C", "C", "C", "C", "C", "C", "C", "C", "C", "C", "C", "C", "C", "C", "C", "C", "C", "C", "C", "C", "C", "C", "C", "C", "C", "C", "C", "C", "C", "C", "C", "C", "C", "C", "C", "N", "N", "N", "N", "N", "N", "Pb", "Pb", "Rh", "Pb", "Rh", "Rh", "Pb", "Pb", "Rh", "Pb", "Rh", "Rh", "Pb", "Pb", "Rh", "Pb"], "cartesian_positions_angstrom": [[-1.327, 3.453, -13.689], [-0.21, 6.05, -13.74], [-2.645, 5.611, -12.504], [-0.139, 1.293, -11.959], [0.872, 3.931, -11.97], [-0.046, 7.512, -11.506], [-0.013, 1.266, -9.792], [-2.511, 3.867, -9.743], [0.024, 3.783, -9.71], [-2.523, 8.366, -9.703], [-2.503, 6.729, -9.698], [-0.018, 6.231, -9.69], [1.259, 6.283, -8.948], [-3.817, 6.357, -8.939], [-1.252, 3.788, -8.94], [-1.224, 8.763, -8.903], [1.225, 3.71, -8.885], [-1.228, 6.353, -8.868], [-3.782, 5.039, -8.061], [1.284, 5.02, -8.026], [-1.275, 5.052, -8.017], [-1.258, 2.516, -8.006], [1.213, 2.51, -7.96], [-1.209, 7.561, -7.949], [-2.521, 5.034, -7.136], [0.003, 0.006, -7.137], [0.004, 5.034, -7.133], [-2.52, 7.551, -7.106], [-2.496, 2.52, -7.095], [-0.018, 2.515, -7.102], [-2.511, 8.814, -6.232], [-2.515, 3.781, -6.224], [-2.521, 6.292, -6.229], [-0.01, 3.779, -6.224], [0.015, 6.289, -6.226], [-0.005, 1.258, -6.226], [1.26, 3.782, -5.342], [-3.775, 3.777, -5.338], [-3.781, 6.293, -5.34], [-1.252, 6.284, -5.342], [-1.263, 3.786, -5.337], [1.264, 6.285, -5.334], [-3.777, 5.036, -4.449], [-1.258, 7.549, -4.453], [1.258, 2.517, -4.451], [-1.259, 2.518, -4.451], [1.258, 5.035, -4.445], [-1.257, 5.033, -4.445], [0.0, 0.0, -3.561], [0.0, 2.518, -3.561], [0.0, 5.036, -3.561], [0.0, 7.553, -3.561], [-2.518, 5.036, -3.561], [-2.518, 7.553, -3.561], [0.0, 1.259, -2.67], [0.0, 3.777, -2.67], [0.0, 6.294, -2.67], [-2.518, 3.777, -2.67], [-2.518, 6.294, -2.67], [-2.518, 8.812, -2.67], [-1.259, 8.812, -1.78], [-3.777, 6.294, -1.78], [1.259, 3.777, -1.78], [-1.259, 1.259, -1.78], [-1.259, 3.777, -1.78], [-1.259, 6.294, -1.78], [-3.777, 5.036, -0.89], [-3.777, 7.553, -0.89], [1.259, 5.036, -0.89], [-1.259, 2.518, -0.89], [-1.259, 5.036, -0.89], [-1.259, 7.553, -0.89], [0.0, 7.553, 0.0], [-2.518, 5.036, 0.0], [-2.518, 7.553, 0.0], [0.0, 0.0, 0.0], [0.0, 2.518, 0.0], [0.0, 5.036, 0.0], [-2.518, 3.777, 0.89], [-2.518, 6.294, 0.89], [-2.518, 8.812, 0.89], [0.0, 1.259, 0.89], [0.0, 3.777, 0.89], [0.0, 6.294, 0.89], [-1.259, 1.259, 1.78], [-1.259, 3.777, 1.78], [-1.259, 6.294, 1.78], [-1.259, 8.812, 1.78], [-3.777, 6.294, 1.78], [1.259, 3.777, 1.78], [-1.259, 2.518, 2.67], [-1.259, 5.036, 2.67], [-1.259, 7.553, 2.67], [-3.777, 5.036, 2.67], [-3.777, 7.553, 2.67], [1.259, 5.036, 2.67], [0.0, 0.0, 3.561], [0.0, 2.518, 3.561], [0.0, 5.036, 3.561], [-2.518, 2.518, 3.561], [-2.518, 5.036, 3.561], [-2.518, 7.553, 3.561], [-2.52, 3.786, 4.445], [-0.003, 6.286, 4.449], [-2.521, 8.815, 4.451], [-0.008, 3.781, 4.454], [-0.006, 1.257, 4.449], [-2.518, 6.287, 4.452], [-1.276, 3.78, 5.342], [-1.267, 1.25, 5.337], [-3.773, 3.783, 5.332], [-3.783, 6.289, 5.342], [-1.253, 6.288, 5.34], [1.256, 3.776, 5.344], [-1.242, 7.557, 6.206], [-1.285, 2.512, 6.207], [-3.779, 7.551, 6.219], [1.26, 5.035, 6.247], [-3.787, 5.03, 6.249], [-1.264, 5.034, 6.251], [-0.055, 2.509, 7.062], [-2.469, 7.565, 7.066], [-0.009, 7.552, 7.117], [0.018, 5.015, 7.128], [-2.548, 5.058, 7.134], [-2.514, 10.068, 7.174], [-0.034, 3.717, 7.986], [-2.483, 6.369, 7.996], [-0.05, 1.309, 8.017], [-0.009, 6.279, 8.05], [-2.526, 3.792, 8.049], [-2.478, 8.75, 8.049], [1.25, 3.342, 8.811], [-1.25, 3.846, 8.797], [-1.282, 6.297, 8.823], [-3.78, 6.742, 8.814], [1.244, 6.202, 8.864], [-3.766, 3.779, 8.902], [-1.223, 2.562, 10.611], [-2.146, 6.14, 11.074], [-3.648, 3.748, 11.073], [1.378, 4.46, 11.621], [0.053, 6.615, 12.789], [-1.056, 4.013, 12.851], [-1.296, 8.78, 13.809], [-0.016, 2.164, 14.524], [1.209, 4.748, 14.505], [-1.369, 5.674, 14.974], [-2.705, 7.745, 16.106], [-3.962, 5.226, 16.113], [0.996, 4.775, 17.249], [-2.878, 3.256, 17.703], [-1.579, 5.719, 17.719], [0.924, 1.669, 18.416]]}, "structure_relaxed_in_r2scan": {"lattice_angstrom": [[2.518, 5.035, 0.0], [-5.035, 5.035, 0.0], [0.774, 0.453, 33.204]], "species": ["Rh", "Rh", "Pb", "Rh", "Pb", "Pb", "N", "N", "N", "N", "N", "N", "C", "C", "C", "C", "C", "C", "C", "C", "C", "C", "C", "C", "C", "C", "C", "C", "C", "C", "C", "C", "C", "C", "C", "C", "C", "C", "C", "C", "C", "C", "C", "C", "C", "C", "C", "C", "C", "C", "C", "C", "C", "C", "C", "C", "C", "C", "C", "C", "C", "C", "C", "C", "C", "C", "C", "C", "C", "C", "C", "C", "C", "C", "C", "C", "C", "C", "C", "C", "C", "C", "C", "C", "C", "C", "C", "C", "C", "C", "C", "C", "C", "C", "C", "C", "C", "C", "C", "C", "C", "C", "C", "C", "C", "C", "C", "C", "C", "C", "C", "C", "C", "C", "C", "C", "C", "C", "C", "C", "C", "C", "C", "C", "C", "C", "C", "C", "C", "C", "C", "C", "N", "N", "N", "N", "N", "N", "Pb", "Pb", "Rh", "Pb", "Rh", "Rh", "Pb", "Pb", "Rh", "Pb", "Rh", "Rh", "Pb", "Pb", "Rh", "Pb"], "cartesian_positions_angstrom": [[-1.244, 3.474, -13.693], [-0.132, 6.062, -13.814], [-2.604, 5.612, -12.58], [-0.111, 1.311, -12.015], [0.936, 3.941, -12.066], [-0.046, 7.509, -11.567], [-0.016, 1.298, -9.802], [-2.512, 3.858, -9.751], [0.017, 3.766, -9.718], [-2.519, 8.402, -9.711], [-2.512, 6.708, -9.703], [-0.01, 6.208, -9.701], [1.263, 6.289, -8.955], [-3.815, 6.356, -8.941], [-1.256, 3.785, -8.945], [-1.224, 8.765, -8.918], [1.231, 3.715, -8.892], [-1.23, 6.342, -8.886], [-3.786, 5.036, -8.065], [1.287, 5.025, -8.034], [-1.278, 5.047, -8.024], [-1.262, 2.516, -8.012], [1.215, 2.51, -7.964], [-1.212, 7.56, -7.965], [-2.525, 5.039, -7.141], [0.005, -0.001, -7.14], [0.004, 5.036, -7.142], [-2.517, 7.551, -7.114], [-2.5, 2.517, -7.103], [-0.02, 2.517, -7.106], [-2.51, 8.81, -6.233], [-2.514, 3.783, -6.233], [-2.521, 6.295, -6.231], [-0.01, 3.783, -6.23], [0.01, 6.287, -6.228], [-0.008, 1.253, -6.23], [1.258, 3.778, -5.348], [-3.771, 3.78, -5.343], [-3.781, 6.292, -5.343], [-1.256, 6.29, -5.343], [-1.262, 3.785, -5.338], [1.259, 6.286, -5.335], [-3.777, 5.035, -4.45], [-1.26, 7.554, -4.453], [1.259, 2.518, -4.454], [-1.259, 2.518, -4.45], [1.259, 5.03, -4.449], [-1.259, 5.036, -4.447], [0.0, 0.0, -3.561], [0.0, 2.518, -3.561], [0.0, 5.036, -3.561], [0.0, 7.553, -3.561], [-2.518, 5.036, -3.561], [-2.518, 7.553, -3.561], [0.0, 1.259, -2.67], [0.0, 3.777, -2.67], [0.0, 6.294, -2.67], [-2.518, 3.777, -2.67], [-2.518, 6.294, -2.67], [-2.518, 8.812, -2.67], [-1.259, 8.812, -1.78], [-3.777, 6.294, -1.78], [1.259, 3.777, -1.78], [-1.259, 1.259, -1.78], [-1.259, 3.777, -1.78], [-1.259, 6.294, -1.78], [-3.777, 5.036, -0.89], [-3.777, 7.553, -0.89], [1.259, 5.036, -0.89], [-1.259, 2.518, -0.89], [-1.259, 5.036, -0.89], [-1.259, 7.553, -0.89], [0.0, 7.553, 0.0], [-2.518, 5.036, 0.0], [-2.518, 7.553, 0.0], [0.0, 0.0, 0.0], [0.0, 2.518, 0.0], [0.0, 5.036, 0.0], [-2.518, 3.777, 0.89], [-2.518, 6.294, 0.89], [-2.518, 8.812, 0.89], [0.0, 1.259, 0.89], [0.0, 3.777, 0.89], [0.0, 6.294, 0.89], [-1.259, 1.259, 1.78], [-1.259, 3.777, 1.78], [-1.259, 6.294, 1.78], [-1.259, 8.812, 1.78], [-3.777, 6.294, 1.78], [1.259, 3.777, 1.78], [-1.259, 2.518, 2.67], [-1.259, 5.036, 2.67], [-1.259, 7.553, 2.67], [-3.777, 5.036, 2.67], [-3.777, 7.553, 2.67], [1.259, 5.036, 2.67], [0.0, 0.0, 3.561], [0.0, 2.518, 3.561], [0.0, 5.036, 3.561], [-2.518, 2.518, 3.561], [-2.518, 5.036, 3.561], [-2.518, 7.553, 3.561], [-2.523, 3.782, 4.447], [0.001, 6.287, 4.45], [-2.519, 8.814, 4.452], [-0.002, 3.782, 4.456], [-0.001, 1.256, 4.451], [-2.522, 6.291, 4.456], [-1.272, 3.78, 5.336], [-1.261, 1.255, 5.338], [-3.774, 3.777, 5.339], [-3.784, 6.294, 5.348], [-1.253, 6.288, 5.339], [1.261, 3.782, 5.347], [-1.245, 7.552, 6.219], [-1.281, 2.518, 6.214], [-3.782, 7.557, 6.224], [1.264, 5.04, 6.255], [-3.786, 5.03, 6.251], [-1.264, 5.033, 6.249], [-0.05, 2.515, 7.077], [-2.48, 7.557, 7.076], [-0.001, 7.554, 7.123], [0.014, 5.024, 7.134], [-2.546, 5.046, 7.141], [-2.511, 10.069, 7.178], [-0.037, 3.732, 7.999], [-2.488, 6.352, 8.005], [-0.044, 1.307, 8.028], [-0.002, 6.285, 8.057], [-2.526, 3.783, 8.065], [-2.481, 8.748, 8.053], [1.247, 3.37, 8.815], [-1.255, 3.867, 8.816], [-1.274, 6.302, 8.832], [-3.779, 6.711, 8.81], [1.25, 6.212, 8.869], [-3.762, 3.737, 8.916], [-1.219, 2.563, 10.679], [-2.195, 6.129, 11.179], [-3.668, 3.725, 11.128], [1.344, 4.458, 11.69], [-0.015, 6.594, 12.806], [-1.122, 4.003, 12.928], [-1.327, 8.777, 13.869], [-0.041, 2.181, 14.577], [1.156, 4.798, 14.56], [-1.416, 5.691, 15.024], [-2.763, 7.776, 16.154], [-4.017, 5.256, 16.161], [0.934, 4.828, 17.292], [-2.955, 3.303, 17.739], [-1.635, 5.727, 17.755], [0.844, 1.744, 18.447]]}}], "notes_on_the_results": {"notes": ["the relaxation of cell 1 stopped before it had settled, so those values aren't a fully relaxed interface's", "the search could add or remove atoms at the chemical potentials given, as if from a reservoir, and the interface energy includes what that gained; had the two crystals been their only source, with pure elements left over, the same cells would give 4.02 J/m², or less if those elements reacted in turn"]}, "run_times": ["structure search with the learned potential PET-MAD, 3 runs (154 to 218 atoms): 1,601 to 2,003 s each on 16 vCPUs (AMD EPYC, Intel Xeon).", "r²SCAN relaxation in our DFT code, 3 runs (154 to 218 atoms): 252 to 458 s each on 16 vCPUs (AMD EPYC).", "r²SCAN single point in our DFT code, 3 runs (154 to 218 atoms): 373 to 706 s each on 16 vCPUs (AMD EPYC)."]}